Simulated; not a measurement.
{"material": "amorphous Si₃₉B₂₆Zn₂₃Na₁₂ oxide", "family": "silicate glasses and oxynitrides", "design": {"base": "Si", "second": "Zn", "second_percent": 23, "third": "Na", "third_percent": 12, "fourth": "B", "fourth_percent": 26, "nitrogen": 0}, "nominal_atomic_percent": {"B": 10.57, "Na": 4.88, "O": 59.35, "Si": 15.85, "Zn": 9.35}, "method": "The learned potential PET-MAD-S 1.6 cooled 6 melts of about 101 atoms (starting temperature 3700 to 4300 K) at 100 to 120 K/ps, with its pressure corrected to DFT's, to 45% of their starting temperature, and then to 300 K in a few ps. r²SCAN+rVV10 then relaxed each glass's atoms and volume at 0 K. Springs kept the hot anions from pairing. So fast a quench leaves more disorder than a real glass has, and the composition may really crystallise or unmix. VASP then calculated the cells in r²SCAN+rVV10 at one k-point, without spin. A cell counts as relaxed if no force is over 0.15 eV/Å. A learned potential proposes how the ions follow a strain or a field, and directions in which it slides are pinned. That can leave one cell's modulus a fifth too high. The moduli are Voigt's averages, an upper bound. Neighbours are counted within 1.32 times the cation's usual distance to its three nearest anions, and their means are over the cations. The mean bond length averages each kind of bond's median. The formation energy is from the elements' crystals and molecules, whose runs had their own cutoff and k-meshes, with no correction. The electrons' responses are plain r²SCAN's. The spectrum is of independent electrons on a finer mesh, with the empty bands raised by HSE06's shift. Tauc's line is fitted where α is 30,000 to 200,000 per cm, and no gap is given where it ends well below the cells' lowest transitions. The index is at 633 nm, from ε∞ in a finite field, with that spectrum's dispersion.", "check_against_measurements": {"summary": "Against measurements on dense films and bulk glasses of oxides and oxynitrides, this method's mean error, and its root-mean-square error in a change, were: density 1% low and 5% (45 cases); Young's modulus 18% low and 21% (29 cases); index 1% high and 3% (34 cases); dielectric constant κ 3% low and 37% (76 cases); Tauc gap 13% low and 23% (31 cases, and 1 with no value). Over amorphous materials of all sorts, they were 1% high and 2% for 50 bond lengths, and 1% high and 13% for 53 coordination numbers. No formation energy or thermal conductivity was compared.", "properties": {"density": {"bar": "met", "least_change_taken_as_resolved": "12%"}, "Young's modulus": {"bar": "missed, with an error in a change of 21% (23% among films), against a bar of 11% and 64% for predicting no change", "least_change_taken_as_resolved": "26%"}, "refractive index": {"bar": "missed, with an error in a change of 4.1% among films, against a bar of 3.5% and 19% for predicting no change", "least_change_taken_as_resolved": "7%"}, "dielectric constant κ": {"bar": "missed, with an error in a change of 37% (45% among films), against a bar of 15% and 90% for predicting no change", "least_change_taken_as_resolved": "57%"}, "Tauc gap": {"bar": "missed, with an error in a change of 23%, against a bar of 9% and 39% for predicting no change", "least_change_taken_as_resolved": "26%"}, "mean bond length": {"bar": "missed, with an error in a change of 2.7% among films, against a bar of 2% and 22% for predicting no change", "least_change_taken_as_resolved": "4%"}, "mean coordination number": {"bar": "missed, with an error in a change of 13% (15% among films), against a bar of 10% and 69% for predicting no change", "least_change_taken_as_resolved": "17%"}}}, "density_g_per_cm3": {"mean": 2.723, "standard_error": 0.081, "cells": 6}, "youngs_modulus_gpa": {"mean": 50.216, "standard_error": 3.857, "cells": 6}, "refractive_index": {"mean": 1.544, "standard_error": 0.014, "cells": 4}, "static_dielectric_constant": {"mean": 5.554, "standard_error": 0.188, "cells": 4}, "tauc_gap_ev": {"mean": 5.025, "standard_error": 0.047, "cells": 4}, "mean_coordination": {"mean": 3.919, "standard_error": 0.027, "cells": 6}, "mean_bond_length_angstrom": {"mean": 1.79, "standard_error": 0.003, "cells": 6}, "formation_energy_ev_per_atom": {"mean": -2.519, "standard_error": 0.01, "cells": 6}, "reuss_lower_bound_on_youngs_modulus_gpa": 38.596, "neighbours": {"B": {"O": {"number": 3.062, "median_distance_angstrom": 1.379}}, "Na": {"O": {"number": 5.267, "median_distance_angstrom": 2.442}}, "O": {"B": {"number": 0.546, "median_distance_angstrom": 1.379}, "Na": {"number": 0.44, "median_distance_angstrom": 2.442}, "Si": {"number": 1.072, "median_distance_angstrom": 1.626}, "Zn": {"number": 0.627, "median_distance_angstrom": 1.97}}, "Si": {"O": {"number": 4.01, "median_distance_angstrom": 1.626}}, "Zn": {"O": {"number": 4.018, "median_distance_angstrom": 1.97}}}, "spectrum": {"note": "Near and below the gap it includes the defect states that so fast a quench leaves.", "photon_energy_ev": [4.0, 4.5, 5.0, 5.5, 6.0, 6.5, 7.0, 7.5, 8.0], "epsilon_2": [0.0, 0.0, 0.003, 0.027, 0.094, 0.203, 0.32, 0.426, 0.545]}, "notes_on_the_results": {"remarks": ["HSE06's highest filled and lowest empty levels at Γ, which may be a defect's, lie 5.14, 4.82, 5.56, 4.91 eV apart in the cells. It puts the six levels on each side of the gap 1.28 eV further apart, on average, than r²SCAN does.", "Tauc's line is fitted to the cells' mean r²SCAN spectrum of independent electrons, raised by that much, where α is 30,000 to 200,000 cm⁻¹. α first reaches 10,000 cm⁻¹ at 5.85 eV and 100,000 cm⁻¹ at 7.65 eV.", "The cells' own indices are 1.537, 1.511, 1.577, 1.552, and those cells' mean density is 2.750 g/cm³."]}, "run_times": ["melt and quench on the learned potential PET-MAD-S 1.6 (with VASP's single points, to correct its pressure), 6 runs (99 to 103 atoms): 8,252 to 9,213 s each on 4 vCPUs (AMD EPYC).", "r²SCAN+rVV10 relaxation in VASP, 6 runs (99 to 103 atoms): 925 to 3,848 s each on 16 vCPUs (AMD EPYC, Intel Xeon).", "r²SCAN response to a field in VASP, 4 runs (99 to 103 atoms): 797 to 1,898 s each on 16 vCPUs (AMD EPYC, Intel Xeon).", "r²SCAN+rVV10 force constants in VASP, 4 runs (99 to 103 atoms): 968 to 1,925 s each on 16 vCPUs (AMD EPYC, Intel Xeon).", "r²SCAN+rVV10 elastic constants in VASP, 6 runs (99 to 103 atoms): 1,960 to 4,923 s each on 16 vCPUs (AMD EPYC).", "HSE06 levels in VASP, 4 runs (99 to 103 atoms): 122 to 281 s each on 16 vCPUs (AMD EPYC, Intel Xeon).", "r²SCAN optical spectrum in VASP, 4 runs (99 to 103 atoms): 522 to 1,011 s each on 16 vCPUs (AMD EPYC, Intel Xeon).", "r²SCAN response to a field in VASP (again, by damped steps, as the Born charges had missed their sum rule), 2 runs (99 to 103 atoms): 1,211 to 1,803 s each on 16 vCPUs (Intel Xeon)."]}